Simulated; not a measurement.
{"formula": "TlBa2YS5", "space_group": "Cmc2_1", "property": "electric field gradients and quadrupole couplings", "method": {"name": "r²SCAN+rVV10", "program": "dft", "known_error": "In our tests on 74 crystals, 83 quadrupole couplings of various elements lay typically 10% from the measured ones, and within 25% four times in five, though small ones can be far off."}, "notes": ["The gradients are for atoms at rest. Vzz is the tensor's principal value of largest size. A coupling is the size of eQVzz/h, for the isotope's tabulated quadrupole moment Q (Stone, IAEA, INDC(NDS)-0833, 2021). A site's number counts its element's sites in the structure's order.", "Spin–orbit coupling is left out, which can move the gradients at and beside Tl. In our tests it moved some heavy elements' by next to nothing, and Bi's in Bi₂Se₃ by over half.", "We haven't compared a gradient at Tl with measurement, so the known error doesn't cover it.", "The remaining notes are on the crystal's structure and ground state.", "Without spin–orbit coupling, a narrow gap in r²SCAN+rVV10 of a compound of Sb, Te, Hg or Tl can be too wide as well as too narrow."], "structure": {"cell": {"a": 4.129, "b": 17.975, "c": 12.907}, "sites": [["Tl", "4a", 0, 0.038, 0], ["Ba", "4a", 0, 0.3625, 0.1357], ["Ba", "4a", 0, 0.3829, 0.7605], ["Y", "4a", 0, 0.2884, 0.4319], ["S", "4a", 0, 0.0074, 0.6787], ["S", "4a", 0, 0.1413, 0.4454], ["S", "4a", 0, 0.1853, 0.0742], ["S", "4a", 0, 0.2102, 0.7935], ["S", "4a", 0, 0.4476, 0.3867]], "relaxed_in": "r²SCAN+rVV10", "starting_structure": "a calculated one from the Alexandria database"}, "values": {"sites": {"Tl": {"Vzz_1e21_V_per_m2": 35.1, "asymmetry": 0.64}, "Ba1": {"Vzz_1e21_V_per_m2": 2.32, "asymmetry": 0.8, "isotope": "137Ba", "quadrupole_coupling_size_MHz": 13.2, "highest_NQR_line_MHz": 7.28}, "Ba2": {"Vzz_1e21_V_per_m2": -6.84, "asymmetry": 0.04, "isotope": "137Ba", "quadrupole_coupling_size_MHz": 39.0, "highest_NQR_line_MHz": 19.5}, "Y": {"Vzz_1e21_V_per_m2": -2.57, "asymmetry": 0.28}, "S1": {"Vzz_1e21_V_per_m2": 17.6, "asymmetry": 0.0, "Vzz_axis": "towards a neighbouring Tl", "isotope": "33S", "quadrupole_coupling_size_MHz": 29.6, "highest_NQR_line_MHz": 14.8}, "S2": {"Vzz_1e21_V_per_m2": -1.52, "asymmetry": 0.39, "Vzz_axis": "along a", "isotope": "33S", "quadrupole_coupling_size_MHz": 2.56, "highest_NQR_line_MHz": 1.31}, "S3": {"Vzz_1e21_V_per_m2": 4.19, "asymmetry": 0.54, "Vzz_axis": "towards a neighbouring Tl", "isotope": "33S", "quadrupole_coupling_size_MHz": 7.03, "highest_NQR_line_MHz": 3.68}, "S4": {"Vzz_1e21_V_per_m2": 1.53, "asymmetry": 0.54, "Vzz_axis": "along a", "isotope": "33S", "quadrupole_coupling_size_MHz": 2.57, "highest_NQR_line_MHz": 1.34}, "S5": {"Vzz_1e21_V_per_m2": -11.9, "asymmetry": 0.77, "Vzz_axis": "at 88° to its shortest bond (to Tl)", "isotope": "33S", "quadrupole_coupling_size_MHz": 20.0, "highest_NQR_line_MHz": 10.9}}}, "ground_state": {"method": "r²SCAN+rVV10", "program": "dft", "energy_above_hull_meV_per_atom": 0, "magnetic_order": "none"}, "notes_on_the_results": {"notes": ["By Löwdin's projections, S1's p orbital along the axis of Vzz holds 1.29 electrons, and the two across it 1.68 each on average; S3's p orbital along the axis of Vzz holds 1.52 electrons, and the two across it 1.64 each on average; S5's p orbital along the axis of Vzz holds 1.71 electrons, and the two across it 1.42 each on average. These counts move charge from anions to cations, so they compare only between sites with like neighbours, and to about 0.03 electron. In our tests such counts followed large changes of a gradient, but not always those of about 10%."]}, "run_times": {"this_property": ["r²SCAN+rVV10 single point with electric field gradients (18 atoms, 120 k-points): 21 s on 16 vCPUs (Intel Xeon).", "r²SCAN+rVV10 single point (18 atoms, 120 k-points): 28 s on 16 vCPUs (Intel Xeon).", "Together these used 13 vCPU-minutes."]}}